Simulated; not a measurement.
{"formula": "Tl2BaThS4", "space_group": "P2/m", "property": "relaxed structure and formation energy", "method": {"name": "r²SCAN+rVV10", "program": "our DFT code"}, "notes": ["A learned potential took the relaxation's first steps, and DFT finished it. No distortion of lower symmetry was looked for, except any that an order of spins or orbitals brings, so the crystal may be unstable against one.", "The values with spin–orbit coupling rest on a further run, with no atom moved. All the others leave it out. In our tests on ThN and ThTe, the coupling raised the formation energy by 0.01 eV per atom in our DFT code, but by 0.06 and 0.03 in VASP.", "The hull is built from a list of measured and predicted phases of these elements, in the same method. Most of those were relaxed by a learned potential and then loosely by DFT, which in a few left the potential's cell as it was.", "In our tests the cohesive energies of Th to Cm missed by up to 1 eV per atom.", "Without spin–orbit coupling, which lowers free atoms of Tl, Pb, Bi and Po, the cohesive energy is too high.", "A label such as Tl1 counts that element's sites, in the structure's order.", "Our list of phases has no other structure of this formula, so none was compared.", "Thorium has no stable isotope, so this crystal is radioactive.", "The gap in r²SCAN+rVV10 is typically 20 to 30% too narrow, by our tests.", "With spin–orbit coupling a gap in r²SCAN+rVV10 is usually too narrow, so it needn't be nearer the real one than the gap without."], "values": {"formation_energy_eV_per_atom": -1.605, "energy_above_hull_meV_per_atom": 70, "cohesive_energy_eV_per_atom": 4.8, "band_gap_eV": 1.75, "gap_is_direct": false, "least_direct_gap_eV": 1.93, "density_g_per_cm3": 6.26, "volume_Å3_per_atom": 30.04, "magnetic_order": "none", "formation_energy_with_spin_orbit_eV_per_atom": -1.565, "band_gap_with_spin_orbit_eV": 1.52, "least_direct_gap_with_spin_orbit_eV": 1.76, "dimensions_of_bonding": 3, "is_polar": false, "nearest_neighbours_Å": {"Th–S": 2.75, "Ba–S": 3.08, "Tl–S": 3.17}, "neighbours": {"Tl1": "6 S (4 at 3.37 and 2 at 3.50 Å) [TlS₆ octahedron, angles 79 to 101°]", "Tl2": "6 S at 3.17 Å [TlS₆ octahedron, angles 78 to 102°]", "Ba": "6 S (4 at 3.08 and 2 at 3.12 Å) [BaS₆ octahedron, angles 79 to 101°]", "Th": "6 S (2 at 2.75 and 4 at 2.86 Å) [ThS₆ octahedron, angles 82 to 98°]", "S1": "1 Th at 2.75 Å, 2 Ba at 3.08 Å and 3 Tl (2 at 3.17 and 1 at 3.50 Å)", "S2": "2 Th at 2.86 Å, 1 Ba at 3.12 Å and 3 Tl (1 at 3.17 and 2 at 3.37 Å)"}, "lowest_mixture_of_other_formulas": [{"formula": "BaTh2S5", "space_group": "P2_1/c", "share_of_atoms": 0.5, "formation_energy_eV_per_atom": -2.423, "structure_is_from": "the Materials Project"}, {"formula": "Tl2S", "space_group": "P3", "share_of_atoms": 0.375, "formation_energy_eV_per_atom": -0.418, "structure_is_from": "the Materials Project"}, {"formula": "BaS", "space_group": "Fm-3m", "share_of_atoms": 0.125, "formation_energy_eV_per_atom": -2.448, "structure_is_from": "the Materials Project"}], "energy_above_that_mixture_meV_per_atom": 70}, "structure": {"cell": {"a": 7.626, "b": 4.304, "c": 7.735, "beta": 108.82}, "sites": [["Tl", "1a", 0, 0, 0], ["Tl", "1e", 0.5, 0.5, 0], ["Ba", "1f", 0, 0.5, 0.5], ["Th", "1g", 0.5, 0, 0.5], ["S", "2m", 0.2737, 0, 0.7132], ["S", "2n", 0.2887, 0.5, 0.2914]], "relaxed_in": "r²SCAN+rVV10", "before_relaxation": {"source": "a calculated one from the Alexandria database", "space_group": "P2/m", "cell": {"a": 7.698, "b": 4.346, "c": 7.851, "beta": 108.94}, "sites": [["Tl", "1a", 0, 0, 0], ["Tl", "1e", 0.5, 0.5, 0], ["Ba", "1f", 0, 0.5, 0.5], ["Th", "1g", 0.5, 0, 0.5], ["S", "2m", 0.2754, 0, 0.7102], ["S", "2n", 0.291, 0.5, 0.2948]]}}, "notes_on_the_results": {"notes": ["Through its 6 S, Tl1 shares edges with 6 Tl, 4 Ba and 2 Th, and corners with 6 Th. Through its 6 S, Tl2 shares edges with 6 Tl, 2 Ba and 4 Th, and corners with 6 Ba. Through its 6 S, Ba shares edges with 6 Tl, 2 Ba and 4 Th, and corners with 6 Tl. Through its 6 S, Th shares edges with 6 Tl, 4 Ba and 2 Th, and corners with 6 Tl.", "The formation energy is relative to hcp Tl, bcc Ba, fcc Th and orthorhombic S₈.", "No moments survive from a start with parallel spins.", "The band gap is indirect, from the zone-boundary point k = (0, 0, 0.5) to a point near k = (0.44, 0.35, −0.44). The least direct gap lies at the zone-boundary point k = (0, 0, 0.5). Here k is in the reciprocal axes of the conventional cell."], "on_the_method": {"known_error": "On compounds with a large volume per atom in our tests, it missed measured formation enthalpies by 0.06 eV per atom and volumes by 1.7% on average. Its competing phases and elements may have used any of our builds. Put on one zero, their energies agreed within 0.13 meV per atom in nine of ten, but about one magnetic run in fifty ended in another state."}}, "run_times": {"relaxation_and_ground_state": ["The learned potential PET-MAD, first guess at the structure, which DFT may not use (8 atoms): 13 s on 4 vCPUs (Intel Xeon).", "Our DFT code, r²SCAN+rVV10 single point, 2 runs (8 atoms): 11 s (32 k-points) and 13 s (36 k-points, spin-polarised) on 4 vCPUs (Intel Xeon).", "Our DFT code, r²SCAN+rVV10 relaxation (8 atoms, 36 k-points, 6 steps): 29 s on 4 vCPUs (Intel Xeon).", "Our DFT code, r²SCAN+rVV10 relaxation (8 atoms, 150 k-points, 5 steps): 11 s on 16 vCPUs (Intel Xeon).", "Our DFT code, r²SCAN+rVV10 single point with band energies (8 atoms, 36 k-points, bands at 110 k-points): 9 s on 16 vCPUs (Intel Xeon).", "Our DFT code, r²SCAN+rVV10 single point with band energies, 2 runs (8 atoms, 36 k-points): 13 s (bands at 17 k-points) and 20 s (bands at 52 k-points) on 4 vCPUs (Intel Xeon).", "Our DFT code, r²SCAN+rVV10+SOC single point with band energies, 2 runs (8 atoms, 32 k-points): 9 s (bands at 13 k-points) and 13 s (with a search for the band edges over many further k-points) on 16 vCPUs (Intel Xeon).", "Together these used 18 vCPU-minutes."]}}